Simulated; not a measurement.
{"formula": "ZnGa2GeN4", "space_group": "I-42m", "property": "piezoelectric response", "method": {"name": "r²SCAN, from the Berry phases and stresses of strained cells, the Born charges and the vibrations at Γ, at 0 K", "program": "dft", "known_error": "In our tests of r²SCAN on three crystals like wurtzite, d₃₃ was 2 to 20% from the measured one, and a soft crystal's coefficients, or those whose electrons' and atoms' parts largely cancel, can be much further off."}, "notes": ["The coefficients are the independent ones of one domain, in Voigt's notation, with x along a and y in the plane of a and b. e is for a held strain, and d for a free crystal.", "The remaining notes are on the crystal's structure and ground state.", "The gap in r²SCAN is typically 20 to 30% too narrow, by our tests."], "values": {"largest_longitudinal_e_C_per_m2": 0.43, "largest_longitudinal_d_pC_per_N": 1.4, "largest_shear_d_pC_per_N": 2.4, "size_of_hydrostatic_d_pC_per_N": 0.0, "largest_longitudinal_g_mV_m_per_N": 15.5, "largest_thickness_coupling_k2_percent": 0.5, "largest_shear_thickness_coupling_k2_percent": 1.0, "largest_clamped_film_e31f_C_per_m2": 0.38, "largest_harvesting_figure_GPa": 1.6, "e_C_per_m2": {"e14": -0.38, "e36": -0.35}, "d_pC_per_N": {"d14": -2.4, "d36": -2.3}, "elastic_constants_GPa": {"C11": 279, "C12": 147, "C13": 153, "C33": 275, "C44": 156, "C66": 151}}, "structure": {"cell": {"a": 4.524, "c": 8.867}, "sites": [["Zn", "2a", 0, 0, 0], ["Ga", "4d", 0, 0.5, 0.25], ["Ge", "2b", 0, 0, 0.5], ["N", "8i", 0.234, 0.234, 0.3748]], "relaxed_in": "r²SCAN", "starting_structure": "a calculated one from the Alexandria database"}, "ground_state": {"method": "r²SCAN", "program": "dft", "energy_above_hull_meV_per_atom": 6, "magnetic_order": "none"}, "notes_on_the_results": {"notes": ["The longitudinal e is largest in size along (x, y, z) = (0.58, 0.58, 0.58), at −0.43 C/m². Of that, +1.01 comes from the electrons with the atoms held, and −1.44 from the atoms' shifts.", "A plate's most nearly longitudinal thickness vibration has a coupling k² of up to 0.5%, with the plate's normal along (x, y, z) = (0.58, 0.58, 0.57). Along it, the static permittivity with the cell held is 10.0, and the stiffness against stretching is 399 GPa. A shear thickness vibration's k² is up to 1.0%, with the normal along the lattice's [110].", "In a film that its substrate holds in the plane, the transverse coefficient e₃₁,f, which is the charge on its faces for a stretch in the plane, is up to 0.38 C/m² in size, with the film's normal along a. The harvesting figure e₃₁,f²/ε is up to 1.6 GPa, with the normal along a, where the film's relative permittivity is 10.0.", "In size, the largest longitudinal d is 1.4 pC/N, along (x, y, z) = (0.58, 0.58, 0.58). The largest voltage coefficient g of a plate with electrodes on its faces, which is d over the free crystal's permittivity, both along its normal, is 15.5 mV m/N, along (x, y, z) = (0.58, 0.58, 0.57). The largest shear coefficient of any cut is 2.4 pC/N in size, with the field along a, and the shear in the plane normal to the field. The crystal isn't polar, so an equal pressure on all sides gives no polarisation."]}, "run_times": {"this_property": ["r²SCAN DFPT Γ-point phonons, permittivity and Born charges with their ground state (8 atoms, 147 k-points, 320-point k-mesh for the field's response in a reduced basis): 1.8 min on 16 vCPUs (AMD EPYC).", "r²SCAN single point with Berry-phase polarisation, 5 runs (8 atoms, 6×6×6 k-mesh): 11 to 17 s each on 4 vCPUs (AMD EPYC), summing to 72 s.", "Together these used 34 vCPU-minutes."]}}